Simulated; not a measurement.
{"step": "Co(iPr-dad)* → Co* + iPr-dad*", "abbreviations": {"iPr-dad": "1,4-diisopropyl-1,4-diazabutadiene, C8H16N2"}, "face": "CoSi₂(111)", "about": "Part of a network of reactions for the thermal atomic layer deposition of CoSi2 on itself. The slab was cut from the crystal at rev-vdW-DF2's lattice (a = 5.349 Å), and is 10.7 Å thick, with its lowest 50% of atoms held and Si outermost. In rev-vdW-DF2 it had the lowest surface energy of 18 endings of 9 low-index faces that aren't polar, each in its smallest cell, at chemical potentials midway between those of the film's equilibria with its two neighbouring solids. In rev-vdW-DF2's tests of this slab with Cl, CO and an adatom, a finer k-mesh than the energies' moved an energy of adsorption by up to 0.02 eV (1.6%), a wider cell (where the site was the same) by 0.01 eV (1.2%), and more held layers by 0.09 eV (7.5%), where the percentages are of those energies' mean size.", "method": "Plane-wave PAW DFT in our DFT code. rev-vdW-DF2 made the structures and vibrations, from starts that learned potentials proposed, and r²SCAN+rVV10, optB88-vdW and RPBE are single points on those structures. optB88-vdW is close kin to rev-vdW-DF2, so their agreement shows little, and RPBE has no dispersion, so it binds large fragments too weakly. A star marks what is adsorbed. Each fragment is alone in its cell on a clean face, where a film that grows is crowded and rough. Energies are electronic, with no zero-point energy unless they say so. The slab is Co48Si96, with its lowest 72 atoms held, in a cell of 1.49 nm² by 27.5 Å, with a dipole correction. Its k-mesh is 2×2 shifted for structures and 3×3 shifted for energies, which are extrapolated from a Gaussian smearing of 0.2 eV. Each energy had a search for lower electronic states. rev-vdW-DF2's also tested for a magnet, and the other methods have spin only where it found one. Wavenumbers are with the slab held still, so by the reduced mass the stretch of a bond to one of its atoms is too low, by up to about half where that atom is much the lighter. Reactants and products are each at their lowest found, and apart, from runs that aren't among those timed here. Atoms count as bonded within 1.22 times the sum of their covalent radii plus 0.1 Å, and hollows of different stacking aren't told apart.", "search": "The learned potential PET-MAD began 64 scans, and refined the lowest, which it also tried at 24 other places. Another learned potential climbed from 32 copies of the lowest tops. DFT tried 1 of the lowest paths, and a lower one may exist. Moves between sites and conformers are taken to be faster than the step. One calculator jumped between all these structures, which is the likely cause of any warning on its trajectory's energy.", "known_errors": ["Against 15 barriers of small molecules on Ru, Rh, Ir and NiAl, derived from measurements (three are those of functionals that match molecular beams, one of them RPBE), the mean absolute error was 0.41 eV (46% of the mean size) in rev-vdW-DF2, 0.50 (55%) in r²SCAN+rVV10, 0.35 (39%) in optB88-vdW and 0.16 (18%) in RPBE. On average rev-vdW-DF2 put the 7 from the gas 0.56 eV (77%) too low, the 5 splittings on the surface 0.29 eV (31%) too low and the 3 recombinations 0.28 eV (22%) too high. In rev-vdW-DF2, 29 differences between them of over 0.2 eV (0.87 on average) were 58% off, and 86% had the right sign. So rev-vdW-DF2 missed our pass mark (0.2 eV and 25%, with differences under 50% off and 85% right in sign). RPBE met it. Trends between faces are barely tested. No measured case had a halogen, a precursor or a large ligand, or was on Mo or a silicide.", "In all 26 whole reactions that were checked against tabulated enthalpies (of metal halides, carbonyls and RuO₄), all four methods put the way from the gaseous precursor to the film too far uphill, by a mean 1.6 to 1.9 eV a molecule (47% to 57% of the mean size). Their spread doesn't show this error, and how it's shared among the steps is unknown.", "A random 162 steps were searched again on PET-MAD alone, about three times as hard and from another seed. In rev-vdW-DF2 its top was over 0.1 eV lower (about 14% of a typical barrier) in 24, and that much higher in 11. Only 10 of the lower ones were converged saddles that lead to the products, and those were at most 0.5 eV lower.", "As a test of the program alone, VASP made r²SCAN+rVV10 single points on the same structures for 1099 steps of smaller fragments without spin. Its barriers differed from our DFT code's by a mean 0.004 eV (0.6% of their mean size), and by at most 0.03."], "outcome": "The top is a saddle that was converged on DFT's forces, with a negative curvature along its mode. DFT relaxations from its two sides gave the structures before and after it. Those could stop at 0.05 eV/Å, so either may be a shelf and no true minimum. It's the highest point of a path of several stages, not all of which DFT followed. The reactants are still whole on both sides of this saddle, so it only changes how they're bound. A further search went on from there towards the products, and its top lies 0.78 eV lower in rev-vdW-DF2.", "top_above_the_reactants_eV": {"rev-vdW-DF2": 1.36, "r²SCAN+rVV10": 1.67, "optB88-vdW": 1.29, "RPBE": 1.31, "range": "0.38 eV, 27% of their mean size (0.38 eV without RPBE)"}, "reaction_energy_eV": {"rev-vdW-DF2": 0.09, "r²SCAN+rVV10": -0.29, "optB88-vdW": 0.16, "RPBE": 0.28, "range": "0.57 eV, 278% of their mean size (0.45 eV without RPBE)", "signs": "differ"}, "rates": {"about": "By transition-state theory, at kT/h over the highest in free energy of the top and the two sides, with no tunnelling, diffusion or count of equivalent paths. Where two fragments meet, a constant is per site, and is to be multiplied by both coverages. The adsorbate's atoms vibrate harmonically on a rigid slab, with imaginary modes and those under 50 cm⁻¹ raised to that, which understates the entropy of what is loosely bound.", "°C": [200, 300, 400], "forward": {"rev-vdW-DF2_zero_point_change_to_the_top_eV": -0.03, "rev-vdW-DF2_prefactor_over_the_top_at_300_°C_per_s": "4.3e+12", "log10_rate_constant_per_s": {"rev-vdW-DF2": [-1.6, 0.9, 2.6], "r²SCAN+rVV10": [-4.9, -1.8, 0.4], "optB88-vdW": [-0.9, 1.5, 3.2], "RPBE": [-1.0, 1.4, 3.1], "range": [4.0, 3.3, 2.8], "range_without_RPBE": [4.0, 3.3, 2.8]}}, "backward": {"rev-vdW-DF2_zero_point_change_to_the_top_eV": -0.03, "rev-vdW-DF2_prefactor_over_the_top_at_300_°C_per_s": "8.5e+12", "log10_rate_constant_per_s": {"rev-vdW-DF2": [-0.3, 2.0, 3.7], "r²SCAN+rVV10": [-7.7, -4.0, -1.5], "optB88-vdW": [1.1, 3.2, 4.7], "RPBE": [2.3, 4.2, 5.5], "range": [10.0, 8.2, 7.0], "range_without_RPBE": [8.8, 7.2, 6.2]}}}, "in_rev-vdW-DF2": {"apart": {"Co(iPr-dad)*": "Co to 3 Co and 4 Si; N to 1 Si (×2)", "Co*": "Co to 3 Co and 4 Si", "iPr-dad*": "N to 1 Co and 1 Si (×2)"}, "along_the_path": {"before": {"eV_against_the_top_on_the_structures_mesh": -0.01, "parting_Co1–N12_Å": 2.05, "bonded": "Co to 3 Co and 4 Si; N to 1 Si; N to 2 Si"}, "top": {"eV_against_the_top_on_the_structures_mesh": 0.0, "parting_Co1–N12_Å": 2.06, "bonded": "Co to 3 Co and 4 Si; N to 1 Si; N to 2 Si"}, "after": {"eV_against_the_top_on_the_structures_mesh": -0.85, "parting_Co1–N12_Å": 2.17, "bonded": "Co to 3 Co and 4 Si; N to 1 Si; N to 1 Co and 1 Si"}}, "at_the_top": {"bonds_to_the_slab_Å": {"Co1–Si(s)": [2.23, 2.24, 2.29, 2.31], "Co1–Co(s)": [2.47, 2.53, 2.65], "N12–Si(s)": [1.87], "N17–Si(s)": [1.95, 2.3]}, "own_bonds_Å": {"C2–C6": 1.52, "C6–C8": 1.53, "Co1–N12": 2.06, "C6–N12": 1.51, "N12–C13": 1.41, "C13–C15": 1.35, "C15–N17": 1.43, "N17–C18": 1.51, "C18–C20": 1.52, "C18–C24": 1.53}, "bader_charge_e": -1.45, "bader_charges_e": {"Co1": -0.17, "C2": 0.02, "C6": 0.29, "C8": 0.01, "N12": -1.31, "C13": 0.33, "C15": 0.28, "N17": -1.31, "C18": 0.29, "C20": 0.02, "C24": 0.01}, "work_function_eV": {"clean": 5.15, "with_it": 4.21}, "d_band_centre_of_the_bonded_atoms_when_clean_eV": -1.25, "largest_move_of_a_slab_atom_Å": 0.83, "wavenumbers_cm-1": "43 69 72 81 88 102 146 169 172 191 217 219 229 231 232 240 247 256 298 323 384 403 428 490 509 547 641 696 741 800 840 891 894 903 906 923 925 929 938 1041 1105 1112 1115 1124 1150 1157 1270 1309 1313 1333 1345 1347 1361 1365 1370 1400 1419 1424 1431 1432 1441 1445 1450 1453 1630 2870 2933 2934 2936 2937 2951 3000 3000 3000 3006 3006 3007 3012 3013 3047 3070", "structure_Å": "Co1 0.00 0.00 0.64; C2 0.75 -1.08 3.87; H3 1.04 -0.11 3.44; H4 1.61 -1.49 4.42; H5 -0.07 -0.91 4.58; C6 0.34 -2.05 2.77; H7 1.18 -2.17 2.07; C8 -0.01 -3.44 3.30; H9 -0.42 -4.08 2.50; H10 0.90 -3.92 3.68; H11 -0.73 -3.41 4.13; N12 -0.75 -1.43 1.92; C13 -1.95 -1.29 2.64; H14 -2.09 -2.06 3.41; C15 -2.99 -0.44 2.56; H16 -3.79 -0.68 3.27; N17 -3.30 0.70 1.75; C18 -4.04 1.71 2.60; H19 -4.28 2.53 1.90; C20 -3.12 2.28 3.68; H21 -2.82 1.50 4.40; H22 -2.21 2.71 3.23; H23 -3.64 3.07 4.22; C24 -5.37 1.20 3.16; H25 -5.95 0.67 2.39; H26 -5.24 0.54 4.03; H27 -5.97 2.06 3.49; Si(s) 0.15 -0.05 -1.58; Co(s) 1.02 1.89 -0.58; Co(s) -2.03 -0.16 -0.87; Co(s) 1.20 -1.93 -0.71; Si(s) 2.26 0.00 0.15; Si(s) -1.54 1.62 0.58; Si(s) -0.96 -2.02 0.15; Si(s) -4.17 0.09 0.11"}}, "notes": ["Whatever has over nine atoms other than H is in a wider cell than the rest. Each energy is taken against its own cell's clean slab."], "doubts": ["Some of these results are doubtful; see the notes after them."], "notes_on_the_results": {"doubts": ["On a rigid slab the saddle has no imaginary mode, so its lowest one is left out of the rates.", "The top moves an atom of the slab by 0.83 Å, so it doesn't simply lie on the face as that was cut."]}, "run_times": ["a search for a fragment's poses with the learned potential PET-MAD (171 atoms): 2,265 s on 16 vCPUs (AMD EPYC).", "a search for a step's saddles with the learned potential PET-MAD, 3 runs (171 atoms): 3,735 to 9,176 s each on 16 vCPUs (AMD EPYC, Intel Xeon).", "rev-vdW-DF2 search for a saddle and its ends in our DFT code, with the learned potential PET-MAD choosing the steps, 3 runs (171 atoms): 997 to 2,608 s each on 16 vCPUs (AMD EPYC, Intel Xeon).", "rev-vdW-DF2 relaxation of a slab in our DFT code (144 atoms): 66 s on 16 vCPUs (AMD EPYC).", "rev-vdW-DF2 single point on a slab in our DFT code, with a search for lower electronic states, 3 runs (144 to 171 atoms): 46 to 894 s each on 16 vCPUs (AMD EPYC).", "r²SCAN+rVV10 single point on a slab in our DFT code, with a search for lower electronic states, 2 runs (144 to 171 atoms): 273 to 345 s each on 16 vCPUs (AMD EPYC).", "optB88-vdW single point on a slab in our DFT code, with a search for lower electronic states, 2 runs (144 to 171 atoms): 91 to 118 s each on 16 vCPUs (AMD EPYC).", "RPBE single point on a slab in our DFT code, with a search for lower electronic states, 2 runs (144 to 171 atoms): 107 to 170 s each on 16 vCPUs (AMD EPYC).", "searches for saddles and their ends with a learned potential, and not DFT (171 atoms): 15 s on one shared H100.", "rev-vdW-DF2 force constants of an adsorbate by finite differences in our DFT code, 5 runs (171 atoms): 1,031 to 3,194 s each on 16 vCPUs (AMD EPYC, Intel Xeon)."]}